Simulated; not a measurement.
{"formula": "CsRb2PtO4", "space_group": "Immm", "property": "relaxed structure and formation energy", "method": {"name": "r²SCAN", "program": "dft", "known_error": "On oxides and halides in our tests, it missed measured formation enthalpies by 0.07 eV per atom and volumes by 1% on average. Its competing phases and elements may have used any of our builds. Put on one zero, their energies agreed within 0.13 meV per atom in nine of ten, but about one magnetic run in fifty ended in another state."}, "notes": ["A learned potential took the relaxation's first steps, and DFT finished it. No distortion of lower symmetry was looked for, except any that an order of spins or orbitals brings, so the crystal may be unstable against one.", "The values with spin–orbit coupling rest on a further run, with no atom moved and the spins started along c. All the others leave it out.", "The hull is built from a list of measured and predicted phases of these elements, in the same method. Most of those were relaxed by a learned potential and then loosely by DFT, which in a few left the potential's cell as it was.", "In our tests the cohesive energies of 22 transition metals missed by 0.4 eV per atom on average, and a compound carries its elements' errors in proportion.", "The formation energy is relative to bcc Cs, bcc Rb, fcc Pt and O₂ molecules.", "Our list of phases has no other structure of this formula, so none was compared.", "Its gap is called direct or indirect in the zone of the magnetic cell, which is twice as large as the crystal's primitive cell and folds its bands.", "With spin–orbit coupling a gap in r²SCAN is usually too narrow, so it needn't be nearer the real one than the gap without.", "The magnetic orders were compared without spin–orbit coupling, which is strong on Pt, and can change which is lowest.", "r²SCAN can choose the wrong magnetic order, or give one to a crystal that really has none."], "caution": "Some of these results are doubtful; see the notes after them.", "structure": {"cell": {"a": 4.206, "b": 6.573, "c": 12.469}, "sites": [["Cs", "2a", 0, 0, 0], ["Rb", "4j", 0.5, 0, 0.2734], ["Pt", "2c", 0.5, 0.5, 0], ["O", "8l", 0, 0.2023, 0.3925]], "relaxed_in": "r²SCAN", "before_relaxation": {"source": "a calculated one from the Alexandria database", "space_group": "Immm", "cell": {"a": 4.314, "b": 6.661, "c": 12.626}, "sites": [["Cs", "2a", 0, 0, 0], ["Rb", "4j", 0.5, 0, 0.2752], ["Pt", "2c", 0.5, 0.5, 0], ["O", "8l", 0, 0.2029, 0.392]]}}, "values": {"formation_energy_eV_per_atom": -1.207, "energy_above_hull_meV_per_atom": 0, "cohesive_energy_eV_per_atom": 3.61, "band_gap_eV": 1.02, "gap_is_direct": true, "least_direct_gap_eV": 1.02, "density_g_per_cm3": 5.42, "volume_Å3_per_atom": 21.54, "magnetic_order": "antiferromagnetic", "kind_of_order_is_decided_in_this_method": true, "net_moment_μB_per_formula_unit": 0.0, "formation_energy_with_spin_orbit_eV_per_atom": -1.214, "band_gap_with_spin_orbit_eV": 0.9, "dimensions_of_bonding": 3, "is_polar": false, "nearest_neighbours_Å": {"Pt–O": 1.89, "Rb–O": 2.85, "Cs–O": 3.17}, "neighbours": {"Cs": "8 O at 3.17 Å", "Rb": "6 O (2 at 2.85 and 4 at 2.90 Å)", "Pt": "4 O at 1.89 Å [PtO₄ square]", "O": "1 Pt at 1.89 Å, 3 Rb (1 at 2.85 and 2 at 2.90 Å) and 2 Cs at 3.17 Å"}, "shortest_distances_of_other_pairs_Å": {"Rb–Pt": 3.52, "Cs–Pt": 3.9, "Rb–Rb": 3.94}, "lowest_mixture_of_other_formulas": [{"formula": "Rb3PtO4", "space_group": "I4/mmm", "share_of_atoms": 0.667, "formation_energy_eV_per_atom": -1.207, "structure_is_from": "OQMD"}, {"formula": "Cs3PtO4", "space_group": "I4/mmm", "share_of_atoms": 0.333, "formation_energy_eV_per_atom": -1.209, "structure_is_from": "Alexandria"}], "energy_above_that_mixture_meV_per_atom": 0}, "notes_on_the_results": {"notes": ["The relaxed crystal is itself among the listed phases, one from Alexandria.", "Without a U, the gap in r²SCAN of a compound with moments on an open d shell can be several times too narrow."]}, "run_times": {"relaxation_and_ground_state": ["The learned potential PET-MAD, first guess at the structure, which DFT may not use (8 atoms): 14 s on 4 vCPUs (Intel Xeon).", "r²SCAN single point, 8 runs: from 4 s (8 atoms, 120 k-points, light settings) to 31 s (8 atoms, 243 k-points, spin-polarised) on 4 vCPUs, summing to 2.2 min.", "r²SCAN single point, 4 runs (16 atoms, spin-polarised): from 7 s to 12 s (both of those: 64 k-points, light settings) on 16 vCPUs, summing to 40 s.", "r²SCAN relaxation (8 atoms, 120 k-points, spin-polarised, 6 steps): 15 s on 16 vCPUs (Intel Xeon).", "r²SCAN single point with band energies, 2 runs (16 atoms, 144 k-points, spin-polarised): 16 s (bands at 89 k-points) and 30 s (bands at 27 k-points) on 16 vCPUs.", "r²SCAN single point with band energies (16 atoms, 3×3×3 k-mesh, bands at 9 k-points, spin-polarised): 10 s on 4 vCPUs (AMD EPYC).", "r²SCAN+SOC single point with band energies, 2 runs (16 atoms, 3×3×3 k-mesh): 32 s (bands at 9 k-points) and 42 s (with a search for the band edges over many further k-points) on 16 vCPUs (Intel Xeon).", "Together these used 57 vCPU-minutes."]}}